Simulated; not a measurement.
{"formula": "Sr2InSn6", "space_group": "Immm", "property": "electric field gradients and quadrupole couplings", "method": {"name": "r²SCAN", "program": "dft", "known_error": "In our tests on 74 crystals, 83 quadrupole couplings of various elements lay typically 10% from the measured ones, and within 25% four times in five, though small ones can be far off."}, "notes": ["The gradients are for atoms at rest. Vzz is the tensor's principal value of largest size. A coupling is the size of eQVzz/h, for the isotope's tabulated quadrupole moment Q (Stone, IAEA, INDC(NDS)-0833, 2021). A site's number counts its element's sites in the structure's order.", "Spin–orbit coupling is left out, which can move the gradients at and beside In and Sn. In our tests it moved some heavy elements' by next to nothing, and Bi's in Bi₂Se₃ by over half.", "The remaining notes are on the crystal's structure and ground state.", "r²SCAN puts grey tin, the reference for Sn, about 0.1 eV per atom too far below white tin, the metal (against the real difference in Mehl et al., arXiv:2010.07168). So a metal's formation energy can be about 0.1 eV too high for each Sn atom, as our fit to measured intermetallics also finds, with a wide scatter. That changes its energy above the hull only where elemental Sn is a competing phase."], "caution": "Some of these results are doubtful; see the notes after them.", "structure": {"cell": {"a": 4.647, "b": 7.282, "c": 16.74}, "sites": [["Sr", "4i", 0, 0, 0.3837], ["In", "2b", 0, 0.5, 0.5], ["Sn", "4g", 0, 0.2609, 0], ["Sn", "8l", 0, 0.1996, 0.1968]], "relaxed_in": "r²SCAN", "starting_structure": "a calculated one from the Alexandria database"}, "values": {"sites": {"Sr": {"Vzz_1e21_V_per_m2": 0.84, "asymmetry": 0.46, "isotope": "87Sr", "quadrupole_coupling_size_MHz": 6.19, "highest_NQR_line_MHz": 1.01}, "In": {"Vzz_1e21_V_per_m2": 22.0, "asymmetry": 0.27, "Vzz_axis": "along c", "isotope": "115In", "quadrupole_coupling_size_MHz": 411, "highest_NQR_line_MHz": 68.1}, "Sn1": {"Vzz_1e21_V_per_m2": -17.5, "asymmetry": 0.32}, "Sn2": {"Vzz_1e21_V_per_m2": -10.5, "asymmetry": 0.54}}}, "ground_state": {"method": "r²SCAN", "program": "dft", "energy_above_hull_meV_per_atom": 100, "magnetic_order": "none"}, "notes_on_the_results": {"notes": ["By Löwdin's projections, In's p orbital along the axis of Vzz holds 0.43 electrons, and the two across it 0.67 each on average. These counts move charge from anions to cations, so they compare only between sites with like neighbours, and to about 0.03 electron. In our tests such counts followed large changes of a gradient, but not always those of about 10%.", "At Sr, Sn1 and Sn2, a coarser mesh of k-points may change the gradient by up to a quarter, or by 0.04 × 10²¹ V/m² where it is small."]}, "run_times": {"this_property": ["r²SCAN single point with electric field gradients, 2 runs (9 atoms): 30 s (768 k-points) and 40 s (1,536 k-points) on 16 vCPUs (Intel Xeon).", "r²SCAN single point (9 atoms, 384 k-points): 59 s on 4 vCPUs (Intel Xeon).", "Together these used 23 vCPU-minutes."]}}